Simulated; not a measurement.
{"formula": "Np2H2BrCl3", "space_group": "Pm", "property": "a calculation that gave no result", "of": {"calculation": "the phonons' Boltzmann equation", "settings": {"functional": "r2SCAN", "temperature": 300, "grain": 100}}, "method": {"name": "the phonons' Boltzmann equation, for the crystal as relaxed in r²SCAN+rVV10", "program": "dft"}, "notes": ["The remaining notes are on the crystal's structure and ground state.", "A partly filled 5f shell has several states in r²SCAN, and a calculation can end in one that is up to 0.1 eV per atom above the lowest, with another gap and another ranking of the magnetic orders. An order of the 5f electrons can distort a crystal far more here than it really does: in our tests it strained a cubic one by 3.5%.", "The ground state's moments on neptunium are the spins alone, without the orbital moments that spin–orbit coupling brings. The real moments on neptunium, and their order, may be quite different, or they may vanish.", "r²SCAN puts the filled 5f levels of neptunium too high and the empty ones too low, so the real gap may be much wider than r²SCAN's, as it was by 1.5 to 2 eV in our tests of three dioxides.", "With spin–orbit coupling a gap in r²SCAN+rVV10 is usually too narrow, so it needn't be nearer the real one than the gap without.", "r²SCAN+rVV10 can choose the wrong magnetic order, or give one to a crystal that really has none."], "structure": {"cell": {"a": 6.772, "b": 3.911, "c": 13.182, "beta": 90}, "sites": [["Np", "1a", 0, 0, 0], ["Np", "1a", 0.0003, 0, 0.4787], ["Np", "1b", 0.5003, 0.5, 0.479], ["Np", "1b", 0.5001, 0.5, 0.9821], ["H", "1a", 0.3325, 0, 0.9886], ["H", "1a", 0.6678, 0, 0.483], ["H", "1b", 0.1678, 0.5, 0.4831], ["H", "1b", 0.8324, 0.5, 0.9941], ["Br", "1a", 0.3334, 0, 0.6294], ["Br", "1b", 0.834, 0.5, 0.6288], ["Cl", "1a", 0.3338, 0, 0.3455], ["Cl", "1a", 0.6571, 0, 0.1241], ["Cl", "1a", 0.6766, 0, 0.8545], ["Cl", "1b", 0.1569, 0.5, 0.859], ["Cl", "1b", 0.1764, 0.5, 0.1285], ["Cl", "1b", 0.8335, 0.5, 0.3448]], "relaxed_in": "r²SCAN+rVV10", "starting_structure": "a calculated one from the Open Quantum Materials Database"}, "ground_state": {"method": "r²SCAN+rVV10", "program": "dft", "energy_above_hull_meV_per_atom": 0, "magnetic_order": "ferrimagnetic"}, "notes_on_the_results": {"notes": ["It was stopped before it finished.", "The remaining notes are on the crystal's structure and ground state.", "The crystal's relaxation began in space group P3m1 with 8 atoms in the primitive cell, and didn't keep that symmetry.", "Its opposed Np moments are equal, as in an antiferromagnet, and it counts as ferrimagnetic only because no symmetry relates their sites.", "Against the structure on which the magnetic orders were first compared, the lowest one's relaxation shifts atoms by up to 0.12 Å."]}, "run_times": {"this_calculation": ["Drawing of randomly displaced supercells: 2 s on 4 vCPUs (Intel Xeon).", "PBEsol+U single point, 4 runs (16 atoms, spin-polarised): from 13 s (16 k-points, light settings) to 4.6 min (24 k-points) on 4 vCPUs, summing to 5.5 min.", "PBEsol+U search for the lowest filling of the orbitals, 2 runs (16 atoms, 8 k-points, spin-polarised, light settings): 11 to 67 s each on 4 vCPUs (AMD EPYC).", "r²SCAN+rVV10 single point, 58 runs (spin-polarised): from 11 min (48 atoms, 12 k-points) to 67 min (64 atoms, 10 k-points) on 16 vCPUs, summing to 29 h.", "r²SCAN+rVV10 single point, 21 runs (spin-polarised): from 14 min (80 atoms, 6 k-points) to 3.0 h (80 atoms, 16 k-points) on 32 vCPUs, summing to 15 h.", "PBEsol+U relaxation, 3 runs (16 atoms, spin-polarised): from 96 s (24 k-points, 2 steps) to 5.7 min (24 k-points, 15 steps) on 16 vCPUs (Intel Xeon), summing to 11 min.", "PBEsol+U single point with band energies, 2 runs (16 atoms, 120 k-points, spin-polarised): 62 s (bands at 16 k-points) and 1.9 min (bands at 64 k-points) on 16 vCPUs (Intel Xeon).", "PBEsol+U DFPT permittivity and Born charges with their ground state (16 atoms, 24 k-points, 144-point k-mesh for the field's response in a reduced basis, 6×6×6 k-mesh for the sum of the electric susceptibility, spin-polarised): 4.4 min on 16 vCPUs (Intel Xeon).", "r²SCAN+rVV10 single point, with its SCF unconverged, 58 runs (spin-polarised): from 6.5 min (48 atoms, 10 k-points) to 56 min (64 atoms, 2×2×2 k-mesh) on 16 vCPUs, summing to 18 h.", "Together these used 1218 vCPU-hours."]}}